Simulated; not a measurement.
{"formula": "KSnF3", "space_group": "P-1", "property": "band gap under pressure", "method": {"name": "r²SCAN, from cells of slightly less and more volume with the shape and atoms relaxed, at 0 K", "program": "dft", "known_error": "In our tests of r²SCAN on nine mostly stiff crystals without moments, the gap's dE/d ln V was on average 1.0 eV from the measured one and its dE/dP 7 meV per GPa, though a soft crystal's error per GPa can be many times that."}, "notes": ["The slopes leave out spin–orbit coupling, which can change them.", "The remaining notes are on the crystal's structure and ground state.", "The gap of a halide in r²SCAN is typically 25 to 35% too narrow, by our tests."], "values": {"gap_slope_with_pressure_meV_per_GPa": -197, "gap_slope_with_log_volume_eV": 3.65, "least_direct_gap_slope_with_log_volume_eV": 3.4, "hydrostatic_bulk_modulus_GPa": 18.5}, "structure": {"cell": {"a": 7.997, "b": 9.964, "c": 10.246, "alpha": 80.92, "beta": 72.6, "gamma": 73.89}, "sites": [["K", "2i", 0.0451, 0.3815, 0.3612], ["K", "2i", 0.2391, 0.5193, 0.9889], ["K", "2i", 0.244, 0.0102, 0.4895], ["K", "2i", 0.4468, 0.6506, 0.6086], ["Sn", "2i", 0.0378, 0.1215, 0.1449], ["Sn", "2i", 0.2326, 0.248, 0.7454], ["Sn", "2i", 0.2909, 0.7142, 0.257], ["Sn", "2i", 0.4736, 0.8557, 0.8701], ["F", "2i", 0.0508, 0.6343, 0.2341], ["F", "2i", 0.0623, 0.324, 0.0792], ["F", "2i", 0.0877, 0.8633, 0.3602], ["F", "2i", 0.1119, 0.8131, 0.6665], ["F", "2i", 0.2297, 0.778, 0.8951], ["F", "2i", 0.2413, 0.2743, 0.5429], ["F", "2i", 0.2444, 0.1389, 0.2463], ["F", "2i", 0.2632, 0.5767, 0.4273], ["F", "2i", 0.2671, 0.4455, 0.7401], ["F", "2i", 0.42, 0.3545, 0.1663], ["F", "2i", 0.4541, 0.7856, 0.3582], ["F", "2i", 0.4463, 0.9056, 0.6745]], "relaxed_in": "r²SCAN", "starting_structure": "a measured one from the Crystallography Open Database"}, "ground_state": {"method": "r²SCAN", "program": "dft", "energy_above_hull_meV_per_atom": 0, "band_gap_eV": 3.73, "band_gap_with_spin_orbit_eV": 3.72, "magnetic_order": "none"}, "notes_on_the_results": {"notes": ["With 2% less and more volume (steps of 0.02 in ln V), and the shape and atoms relaxed, the pressure changes by +0.40 and −0.34 GPa, which is a bulk modulus of 18.5 GPa. Each 1% of volume changes a by 0.19%, b by 0.41% and c by 0.35%, and the angles too.", "The r²SCAN gap changes by −74 meV when squeezed and by +72 meV when stretched, so dE/d ln V is 3.65 eV and dE/dP is −197.5 meV per GPa.", "The least direct gap changes by −69 meV when squeezed and by +67 meV when stretched, so its dE/d ln V is 3.40 eV and its dE/dP is −183.6 meV per GPa."]}, "run_times": {"this_property": ["r²SCAN relaxation in a fixed cell, 9 runs (40 atoms, 60 k-points): from 35 s (3 steps) to 4.2 min (6 steps) on 16 vCPUs, summing to 13 min.", "r²SCAN single point with band energies, 3 runs (40 atoms, bands at 67 k-points): from 23 s to 33 s (both of those: 18 k-points) on 16 vCPUs (AMD EPYC), summing to 80 s.", "Together these used 3.9 vCPU-hours."]}}